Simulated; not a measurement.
{"material": "Pt(001) on AlN(10−10) (wurtzite structure)", "family": "metal films on covalent crystals", "design": {"metal": "Pt(001)", "substrate": "AlN(10-10)"}, "interface": "Pt(001) on AlN(10−10) (wurtzite structure)", "metal_structure": "fcc", "model": "A clean film on a clean face, at 0 K. It is strained to a common cell with at least six of its atoms to a layer, and never to a smaller one or a multiple of that, even where the two lattices match, so it usually meets the face at many different sites. The work of adhesion is the work to part them, or twice the metal's surface energy if that is less. The contact angle follows from it by the Young–Dupré equation.", "method": "r²SCAN+rVV10 with PAW at 450 eV, in the DFT code. The learned potential PET-MAD searched for the face's reconstruction and the film's placing, and DFT relaxed the lowest that it found, with the ceramic's lower half held and the film's outer layers rigid. There is no dipole correction. Each material's crystal and surface energy, and an insulator's band edges, were calculated once beforehand, and aren't among this design's timed runs.", "check_against_measurements": {"summary": "This method failed its check. The work of adhesion was compared with published wetting, mostly read at second hand. Nearly all is of liquid drops, whose works were divided by 0.78, the median ratio of the liquids' measured tensions to the calculated surface energies. On 27 pairs, changes were 0.65 J/m² off, where 0.45 was allowed and predicting none gives 0.61, and the values were 0.7 J/m² too high on average, perhaps because the measured faces were oxidised. Changes of metal on one crystal were 0.44 off, against 0.70, and changes of crystal 0.92, against 0.36. The angle was not scored, and the height and the barrier are unchecked. Only six of the listed crystals were compared, and no film of Sb, Bi or a compound.", "properties": {}}, "work_of_adhesion_J_per_m2": 3.03, "work_to_part_J_per_m2": 3.03, "work_to_part_before_sides_relax_J_per_m2": 3.9, "work_to_part_by_PET_MAD_J_per_m2": 2.39, "given_back_as_sides_relax_J_per_m2": {"film": 0.26, "ceramic": 0.61}, "contact_angle_degrees": 78, "metal_surface_energy_J_per_m2": 2.5, "ceramic_surface_energy_mean_of_both_faces_J_per_m2": 2.61, "first_layer_above_highest_ceramic_atom_angstrom": 2.01, "first_layer_to_nearest_ceramic_atom": {"Pt–Al": {"least_angstrom": 2.56, "mean_angstrom": 2.68, "film_atoms": 10, "film_atoms_near_the_least": 9, "near_means_within_angstrom": 0.35}, "Pt–N": {"least_angstrom": 2.07, "mean_angstrom": 2.61, "film_atoms": 10, "film_atoms_near_the_least": 5, "near_means_within_angstrom": 0.35}}, "in_the_top_angstrom_of_a_cell_of_the_bare_face": "2 N and 2 Al", "area_angstrom2": 77.1, "film_principal_strains": [0.0599, -0.0554], "angle_as_laid_between_film_shortest_in_plane_bond_and_face_shortest_repeat_degrees": 34.5, "k_mesh": [5, 2, 1], "electron_barrier_with_HSE06_edges_eV": 3.65, "ceramic_HSE06_gap_on_its_mesh_eV": 5.63, "barrier_range_over_the_middle_atoms_eV": 0.46, "barrier_definition": "The bulk's HSE06 conduction edge, lined up on the electrostatic potential at the slab's middle atoms, less the slab's r²SCAN+rVV10 Fermi level. The range is the span of those atoms' line-ups. That span is between single sites of a thin, relaxed slab, and isn't the mean's error. In 173 test designs the innermost atoms alone moved the mean by at most about 0.25 eV.", "bulk_HSE06_and_r2SCAN_edges_seconds_on_16_CPUs": 20, "structure_relaxed_by_PET_MAD": {"cell_angstrom": [[3.103, 4.973, 0.0], [-12.412, 4.973, 0.0], [0.0, 0.0, 27.942]], "elements": ["Al", "Al", "Al", "Al", "Al", "N", "N", "N", "N", "N", "Al", "Al", "Al", "Al", "Al", "N", "N", "N", "N", "N", "Al", "Al", "Al", "Al", "Al", "N", "N", "N", "N", "N", "Al", "Al", "Al", "Al", "Al", "N", "N", "N", "N", "N", "Al", "Al", "Al", "Al", "Al", "N", "N", "N", "N", "N", "Al", "Al", "Al", "Al", "Al", "N", "N", "N", "N", "N", "Al", "Al", "Al", "Al", "Al", "N", "N", "N", "N", "N", "Al", "Al", "Al", "Al", "Al", "N", "N", "N", "N", "N", "Pt", "Pt", "Pt", "Pt", "Pt", "Pt", "Pt", "Pt", "Pt", "Pt", "Pt", "Pt", "Pt", "Pt", "Pt", "Pt", "Pt", "Pt", "Pt", "Pt", "Pt", "Pt", "Pt", "Pt", "Pt", "Pt", "Pt", "Pt", "Pt", "Pt", "Pt", "Pt", "Pt", "Pt", "Pt", "Pt", "Pt", "Pt", "Pt", "Pt"], "positions_angstrom": [[0.0, 0.126, 5.695], [-9.308, 5.099, 5.695], [-6.206, 5.099, 5.695], [0.0, 5.099, 5.695], [-3.103, 5.099, 5.695], [-9.309, 6.848, 5.5], [-6.206, 6.848, 5.5], [-3.103, 6.848, 5.5], [0.0, 1.876, 5.5], [-3.103, 1.876, 5.5], [-7.757, 7.432, 6.265], [-4.654, 7.432, 6.265], [-4.654, 2.459, 6.265], [-10.86, 7.432, 6.265], [-1.551, 2.459, 6.265], [-10.86, 4.358, 6.333], [-7.757, 4.358, 6.333], [-4.654, 4.358, 6.333], [1.552, 4.358, 6.333], [-1.551, 4.358, 6.333], [-10.86, 4.988, 8.169], [-7.757, 4.988, 8.169], [-4.654, 4.988, 8.169], [1.552, 4.988, 8.169], [-1.551, 4.988, 8.169], [-7.757, 6.874, 8.143], [-4.654, 6.874, 8.143], [-4.654, 1.901, 8.143], [-10.86, 6.874, 8.143], [-1.552, 1.901, 8.143], [-9.309, 7.455, 9.022], [-6.206, 7.456, 9.022], [-3.103, 7.456, 9.022], [0.0, 2.483, 9.022], [-3.103, 2.483, 9.022], [-9.309, 9.353, 9.022], [-9.309, 4.38, 9.022], [-6.206, 4.38, 9.022], [0.0, 4.38, 9.022], [-3.103, 4.38, 9.022], [-9.315, 9.951, 10.83], [-9.312, 4.973, 10.828], [-6.209, 4.974, 10.835], [0.003, 4.981, 10.83], [-3.103, 4.979, 10.83], [-9.312, 6.869, 10.819], [-6.205, 6.869, 10.822], [-3.096, 6.873, 10.82], [0.002, 1.902, 10.824], [-3.095, 1.904, 10.823], [-7.761, 7.451, 11.708], [-4.648, 7.46, 11.705], [-4.647, 2.493, 11.71], [1.553, 2.494, 11.714], [-1.544, 2.496, 11.717], [-10.868, 4.374, 11.705], [-7.762, 4.38, 11.727], [-4.653, 4.384, 11.725], [1.548, 4.389, 11.732], [-1.551, 4.394, 11.72], [-10.866, 4.973, 13.5], [-7.779, 4.942, 13.55], [-4.654, 4.966, 13.534], [1.535, 4.976, 13.55], [-1.529, 5.002, 13.521], [-7.766, 6.821, 13.506], [-4.631, 6.835, 13.487], [-4.613, 1.917, 13.514], [-10.838, 6.848, 13.502], [-1.542, 1.883, 13.514], [-9.302, 7.464, 14.424], [-6.195, 7.375, 14.365], [-6.188, 2.433, 14.457], [0.024, 2.41, 14.452], [-3.069, 2.528, 14.419], [-9.309, 9.35, 14.354], [-9.35, 4.264, 14.29], [-6.212, 4.321, 14.353], [-0.014, 4.286, 14.322], [-3.082, 4.429, 14.384], [1.158, 6.701, 16.57], [-1.155, 7.99, 16.665], [-3.186, 9.723, 16.402], [-5.273, 11.362, 16.546], [-7.615, 12.586, 16.641], [2.78, 9.381, 16.382], [0.329, 10.454, 16.245], [-4.843, 7.123, 16.568], [-6.672, 9.079, 16.336], [-9.107, 10.174, 16.297], [1.471, 4.594, 18.522], [-0.736, 6.038, 18.515], [-2.936, 7.465, 18.517], [-5.006, 9.098, 18.507], [-7.201, 10.58, 18.519], [2.999, 7.028, 18.527], [0.89, 8.61, 18.479], [-1.357, 10.019, 18.515], [-3.495, 11.559, 18.552], [-5.585, 13.165, 18.466], [1.171, 6.543, 20.479], [-1.001, 8.035, 20.479], [-3.173, 9.526, 20.479], [-5.345, 11.018, 20.479], [-7.517, 12.51, 20.479], [2.723, 9.029, 20.479], [0.55, 10.521, 20.479], [-4.724, 7.04, 20.479], [-6.896, 8.532, 20.479], [-9.069, 10.024, 20.479], [1.481, 4.554, 22.442], [-0.691, 6.046, 22.442], [-2.863, 7.537, 22.442], [-5.035, 9.029, 22.442], [-7.207, 10.521, 22.442], [3.033, 7.04, 22.442], [0.861, 8.532, 22.442], [-1.311, 10.024, 22.442], [-3.483, 11.515, 22.442], [-5.655, 13.007, 22.442]]}, "structure_relaxed_by_DFT": {"cell_angstrom": [[3.103, 4.973, 0.0], [-12.412, 4.973, 0.0], [0.0, 0.0, 27.942]], "elements": ["Al", "Al", "Al", "Al", "Al", "N", "N", "N", "N", "N", "Al", "Al", "Al", "Al", "Al", "N", "N", "N", "N", "N", "Al", "Al", "Al", "Al", "Al", "N", "N", "N", "N", "N", "Al", "Al", "Al", "Al", "Al", "N", "N", "N", "N", "N", "Al", "Al", "Al", "Al", "Al", "N", "N", "N", "N", "N", "Al", "Al", "Al", "Al", "Al", "N", "N", "N", "N", "N", "Al", "Al", "Al", "Al", "Al", "N", "N", "N", "N", "N", "Al", "Al", "Al", "Al", "Al", "N", "N", "N", "N", "N", "Pt", "Pt", "Pt", "Pt", "Pt", "Pt", "Pt", "Pt", "Pt", "Pt", "Pt", "Pt", "Pt", "Pt", "Pt", "Pt", "Pt", "Pt", "Pt", "Pt", "Pt", "Pt", "Pt", "Pt", "Pt", "Pt", "Pt", "Pt", "Pt", "Pt", "Pt", "Pt", "Pt", "Pt", "Pt", "Pt", "Pt", "Pt", "Pt", "Pt"], "positions_angstrom": [[0.0, 0.126, 5.695], [-9.308, 5.099, 5.695], [-6.206, 5.099, 5.695], [0.0, 5.099, 5.695], [-3.103, 5.099, 5.695], [-9.309, 6.848, 5.5], [-6.206, 6.848, 5.5], [-3.103, 6.848, 5.5], [0.0, 1.876, 5.5], [-3.103, 1.876, 5.5], [-7.757, 7.432, 6.265], [-4.654, 7.432, 6.265], [-4.654, 2.459, 6.265], [-10.86, 7.432, 6.265], [-1.551, 2.459, 6.265], [-10.86, 4.358, 6.333], [-7.757, 4.358, 6.333], [-4.654, 4.358, 6.333], [1.552, 4.358, 6.333], [-1.551, 4.358, 6.333], [-10.86, 4.988, 8.169], [-7.757, 4.988, 8.169], [-4.654, 4.988, 8.169], [1.552, 4.988, 8.169], [-1.551, 4.988, 8.169], [-7.757, 6.874, 8.143], [-4.654, 6.874, 8.143], [-4.654, 1.901, 8.143], [-10.86, 6.874, 8.143], [-1.552, 1.901, 8.143], [-9.309, 7.455, 9.022], [-6.206, 7.456, 9.022], [-3.103, 7.456, 9.022], [0.0, 2.483, 9.022], [-3.103, 2.483, 9.022], [-9.309, 9.353, 9.022], [-9.309, 4.38, 9.022], [-6.206, 4.38, 9.022], [0.0, 4.38, 9.022], [-3.103, 4.38, 9.022], [-9.313, 9.948, 10.823], [-9.309, 4.97, 10.823], [-6.206, 4.972, 10.831], [0.005, 4.979, 10.822], [-3.1, 4.979, 10.824], [-9.309, 6.866, 10.822], [-6.202, 6.867, 10.826], [-3.092, 6.874, 10.824], [0.005, 1.899, 10.826], [-3.093, 1.902, 10.823], [-7.758, 7.446, 11.71], [-4.645, 7.458, 11.702], [-4.642, 2.496, 11.707], [1.556, 2.491, 11.71], [-1.542, 2.492, 11.712], [-10.865, 4.37, 11.7], [-7.76, 4.378, 11.724], [-4.649, 4.386, 11.722], [1.55, 4.386, 11.725], [-1.549, 4.392, 11.714], [-10.862, 4.972, 13.486], [-7.781, 4.938, 13.545], [-4.645, 4.967, 13.53], [1.538, 4.969, 13.538], [-1.524, 5.006, 13.504], [-7.763, 6.818, 13.504], [-4.623, 6.836, 13.479], [-4.603, 1.921, 13.502], [-10.83, 6.848, 13.49], [-1.544, 1.877, 13.499], [-9.299, 7.464, 14.426], [-6.187, 7.37, 14.359], [-6.178, 2.432, 14.449], [0.026, 2.396, 14.439], [-3.061, 2.54, 14.41], [-9.301, 9.352, 14.346], [-9.352, 4.258, 14.288], [-6.208, 4.319, 14.344], [-0.016, 4.275, 14.307], [-3.068, 4.439, 14.38], [1.116, 6.689, 16.578], [-1.167, 8.006, 16.664], [-3.199, 9.74, 16.376], [-5.335, 11.301, 16.556], [-7.617, 12.593, 16.657], [2.79, 9.357, 16.348], [0.356, 10.486, 16.235], [-4.862, 7.101, 16.6], [-6.726, 9.022, 16.315], [-9.103, 10.256, 16.253], [1.451, 4.605, 18.495], [-0.783, 6.019, 18.472], [-2.966, 7.492, 18.477], [-5.046, 9.109, 18.472], [-7.253, 10.568, 18.487], [2.962, 7.044, 18.485], [0.856, 8.628, 18.438], [-1.374, 10.032, 18.488], [-3.537, 11.548, 18.507], [-5.603, 13.19, 18.4], [1.135, 6.54, 20.409], [-1.037, 8.031, 20.409], [-3.209, 9.523, 20.409], [-5.381, 11.015, 20.409], [-7.554, 12.507, 20.409], [2.686, 9.026, 20.409], [0.514, 10.518, 20.409], [-4.761, 7.037, 20.409], [-6.933, 8.529, 20.409], [-9.105, 10.02, 20.409], [1.445, 4.55, 22.372], [-0.727, 6.042, 22.372], [-2.899, 7.534, 22.372], [-5.071, 9.026, 22.372], [-7.243, 10.518, 22.372], [2.996, 7.037, 22.372], [0.824, 8.528, 22.372], [-1.348, 10.02, 22.372], [-3.52, 11.512, 22.372], [-5.692, 13.004, 22.372]]}, "run_times": ["search of a film's placings with PET-MAD (120 atoms): 100 s on 16 vCPUs (AMD EPYC).", "r²SCAN+rVV10 relaxation of a slab, 5 runs (40 to 120 atoms): 93 to 946 s each on 16 vCPUs (Intel Xeon).", "r²SCAN+rVV10 levels of a slab (120 atoms): 118 s on 16 vCPUs (Intel Xeon)."]}